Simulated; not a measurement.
{"property": "adsorption energy", "adsorbate": "CH4", "adsorbate_name": "methane", "adsorbate_formula": "CH4", "surface": "bare Pt(111)", "series": ["Adsorption of the hydrides of C, N, O and F on bare Pt(111), changing the element", "Adsorption of the fluoromethanes on bare Pt(111), changing the number of F", "Adsorption of compounds of C on bare Pt(111), changing the ligands", "Adsorption of the compounds MH4 on bare Pt(111), changing the central atom M", "Adsorption of CH4 on the close-packed faces of bare metals, changing the metal"], "definition": "The energy of the slab with one adsorbate, less those of the relaxed clean slab and the free adsorbate, so that a negative one means binding. It has no zero-point, thermal or spin–orbit term.", "method": "Plane-wave PAW DFT, with a dipole correction and Gaussian smearing of 0.2 eV, extrapolated to none. r²SCAN+rVV10 relaxed the slabs at a cutoff of 570 eV with a Γ-centred 3×3 mesh. rev-vdW-DF2 and vdW-DF2 each relaxed the lowest structure and its references again, with no search of its own (so a looser form may be lower in it) and with the slab scaled to its own lattice, at 510 eV (570 for vdW-DF2). The free adsorbate is in a box, at Γ with 0.01 eV of smearing. The DFT code's cutoffs are the middle of a smooth edge, and its single points have its search for lower electronic states. The slab's runs have no spin.", "slab": "The slab was cut from the bulk crystal, with 4 atomic layers. The lowest 2 are held at the bulk's places. Its cell has 64 Pt, and one adsorbate on one side, which is 0.94 per nm².", "search": "The learned potential PET-MAD with D3 and another learned potential proposed poses from 208 starts and 48 further moves. DFT took a few steps in 10 trials, and went on to relax 4. The search was for the whole molecule, and didn't look for its reactions, whose products may lie much lower. Starts were put in contact, so a barrier may lie between the gas and a structure here.", "known_errors": "Against 16 measured energies of NH₃ and small organic molecules on Cu, Ag, Au and Pt, r²SCAN+rVV10 failed our check. It missed them by 0.22 eV on average (31% of their mean), always binding too strongly, and changes between like cases by 0.22 eV (42%). The other methods' errors in the energies were 11% in rev-vdW-DF2, 34% in vdW-DF2 and 55% in RPBE (4 cases). Against the RPA on its own structures, on Cu, Ru, Mo and TiN, r²SCAN+rVV10 bound molecules more strongly by 0.42 eV on average (44%, in 38 cases), and atoms and radicals by 0.45 eV (12%, in 17). rev-vdW-DF2 did so by 21% and 13%. In 70 random cases, two searches that were at least as thorough as this one differed by over 0.05 eV in five (by up to 1.2 eV, or about 50%), and in a sixth only one of them found a minimum with the molecule whole. So a lower structure is missed in a few per cent or more. In 25 cases, 1.3 to 2 times the area moved the energy by 0.02 eV on average (1%), and 0.19 at most. On ten metallic faces two more held layers moved CO's and O's energies by 0.06 eV on average (2%), and by 0.13 at most.", "notes": ["The energies here count from the unsheared slab, with the crystal's own stacking."], "adsorption_energy_eV": {"r²SCAN+rVV10": -0.21, "rev-vdW-DF2": -0.15, "vdW-DF2": -0.15}, "agreement": "The 3 functionals agree on the sign. They span 0.06 eV, or 29% of r²SCAN+rVV10's value.", "in_r²SCAN+rVV10": {"geometry": {"about": "A bond here is a distance within 0.4 Å of the sum of two covalent radii, or 0.3 Å with H.", "binding": "No atom of it is within bonding distance of the surface, and it has no ordinary hydrogen bond.", "pair_that_comes_nearest_to_a_bond_ang": {"adsorbate H to surface Pt": 2.9}, "height_of_its_lowest_C_over_the_outermost_Pt_ang": 3.25, "its_most_changed_bonds_free_and_adsorbed_ang": {"C–H": [[1.087, 1.092], [1.087, 1.091], [1.088, 1.09], [1.088, 1.089]]}, "largest_move_in_the_slab_but_for_H_ang": {"Pt": 0.01}, "shortest_distance_to_its_periodic_images_ang": 9.32}, "parts_of_the_energy_eV": {"straining_the_slab": 0.0, "straining_the_adsorbate": 0.0, "joining_the_two_in_those_shapes": -0.21}, "rVV10's_term_within_the_whole_eV": -0.14, "bader_charges_e": {"net_on_the_adsorbate's_atoms": 0.0}, "dipole_of_the_free_adsorbate_debye": 0.0, "work_function_clean_and_covered_eV": [5.82, 5.69], "d_band_centre_of_the_clean_site_from_the_fermi_level_eV": {"Pt": -2.36}, "vibrations": {"about": "Harmonic and unscaled. The slab is fixed. Modes against the surface are rough, and those under 100 cm⁻¹ aren't listed.", "free_per_cm": [3151, 3149, 3149, 3031, 1561, 1561, 1326, 1325, 1325], "adsorbed_per_cm": [3129, 3105, 3094, 2991, 1531, 1530, 1311, 1310, 1294, 123, 114], "change_of_zero_point_energy_on_adsorption_eV": 0.01}, "structure": {"about": "In Å, from the slab's nearest atom, with z along the outward normal.", "cell_ang": [[11.102, 0.0, 0.0], [-5.551, 9.615, 0.0], [0.0, 0.0, 24.0]], "adsorbate": ["C 0.22 -1.47 3.25", "H 1.09 -2.00 2.86", "H 0.26 -1.44 4.34", "H -0.69 -2.00 2.94", "H 0.20 -0.46 2.86"], "nearest_atoms_of_the_slab": ["Pt 0.00 0.00 0.00", "Pt 1.39 -2.41 0.00", "Pt -1.39 -2.41 0.00", "Pt 2.78 0.00 0.00", "Pt -2.78 0.00 0.00", "Pt 0.00 -4.81 0.00", "Pt 1.39 2.40 0.00", "Pt 4.17 -2.41 0.00", "Pt -1.39 2.40 0.01", "Pt 2.78 -4.81 0.01"]}}, "as_the_other_functionals_relaxed_it": {"rev-vdW-DF2": {"lattice_longer_by_percent": 0.7, "distance_from_its_H_to_Pt_ang": 3.1}, "vdW-DF2": {"lattice_longer_by_percent": 4.9, "distance_from_its_H_to_Pt_ang": 3.25}}, "orbital_levels_from_the_vacuum_eV": {"about": "An empty level within 1.2 eV of the vacuum is left out.", "r²SCAN+rVV10": {"free_adsorbate": {"highest_filled": -9.78}}}, "runs_below": "They are those on the slab with its adsorbate, and any that ran out of memory. The references' had like inputs, and are left out with their warnings. The first steps were stopped after six on purpose, which the DFT code can call a failure.", "run_times": ["relaxations with a learned potential, and not DFT (69 atoms): 4 s on one shared H100.", "search for poses with the learned potential PET-MAD-S 1.6.0 and D3 (69 atoms): 818 s on 16 vCPUs (AMD EPYC).", "r²SCAN+rVV10 first steps from several poses in the DFT code, 3 runs (69 atoms): 1,119 to 2,457 s each on 8 vCPUs (AMD EPYC).", "r²SCAN+rVV10 relaxation, 2 runs (69 atoms): 193 to 284 s each on 8 vCPUs (AMD EPYC).", "r²SCAN+rVV10 forces at displaced structures, for vibrations, in the DFT code, 2 runs (69 atoms): 4,976 to 5,341 s each on 8 vCPUs (AMD EPYC).", "r²SCAN+rVV10 single point, 5 runs (69 atoms): 378 to 740 s each on 8 vCPUs (AMD EPYC).", "rev-vdW-DF2 relaxation (69 atoms): 958 s on 8 vCPUs (AMD EPYC).", "rev-vdW-DF2 single point (69 atoms): 126 s on 8 vCPUs (AMD EPYC).", "vdW-DF2 relaxation (69 atoms): 831 s on 8 vCPUs (AMD EPYC).", "vdW-DF2 single point (69 atoms): 158 s on 8 vCPUs (AMD EPYC)."]}